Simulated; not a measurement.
{"formula": "Ca6Pd2N", "space_group": "P2_1/c", "property": "plasma frequency and Fermi velocity", "method": {"name": "r²SCAN", "program": "The DFT code and BoltzTraP2 26.3.1", "known_error": "In our tests on 28 metals, its plasma frequencies missed the measured ones by 13% in the median and were mostly too high, most of all in the magnets Fe and FeSn, at 1.7 and 2.6 times the measured."}, "notes": ["BoltzTraP2 interpolated the bands from 923 irreducible k-points. The sums over the Fermi surface are at 300 K, without spin–orbit coupling. The plasma frequency is Drude's, unscreened. All electrons are taken to have one mean free path λ, which isn't calculated. Correlations that make electrons heavier are left out.", "These are the figures of the magnetic order that is given, and can change much with that order."], "caution": "The crystal's structure or ground state is in some doubt; see the notes after the results.", "values": {"plasma_frequency_eV": 2.2, "rms_fermi_velocity_1e5_m_per_s": 3.19, "resistivity_times_mean_free_path_1e-16_ohm_m2": 35.7, "lowest_plasma_frequency_eV": 1.81, "highest_plasma_frequency_eV": 2.7, "resistivity_times_mean_free_path_along_best_axis_1e-16_ohm_m2": 26.4, "resistivity_times_mean_free_path_along_worst_axis_1e-16_ohm_m2": 47.2, "spin_polarisation_of_current_percent": -7}, "structure": {"cell": {"a": 6.696, "b": 7.488, "c": 11.529, "beta": 124.56}, "sites": [["Ca", "4e", 0.126, 0.0341, 0.2386], ["Ca", "4e", 0.2089, 0.71, 0.0565], ["Ca", "4e", 0.3573, 0.1568, 0.0568], ["Pd", "4e", 0.2844, 0.0998, 0.7491], ["N", "2a", 0, 0, 0]], "relaxed_in": "r²SCAN", "starting_structure": "a calculated one from the Alexandria database"}, "ground_state": {"method": "r²SCAN", "program": "dft", "energy_above_hull_meV_per_atom": 22, "magnetic_order": "ferromagnetic", "kind_of_order_is_decided_in_this_method": false}, "notes_on_the_results": {"notes": ["The plasma frequency is 2.70 eV at 12° from the normal to the ab plane, 1.98 at 12° from a and 1.81 along b, with a root mean square of 2.20.", "The resistivity times λ is 26.4 × 10⁻¹⁶ Ω m² at 13° from c, 39.9 at 13° from the normal to the bc plane and 47.2 along b, with a harmonic mean of 35.7.", "The mean plasma frequency is 1.50 eV for the majority spin and 1.60 eV for the minority spin, which add in squares. In these sums the two spins have 0.21 and 0.27 states per eV and atom, with root-mean-square velocities of 3.26 and 3.13 × 10⁵ m/s. With one relaxation time, the current's spin polarisation is 7%, in favour of the minority spin.", "The remaining notes are on the crystal's structure and ground state.", "The magnetic order is undecided, since no order with opposed spins was tried. DFT often gives a metal weak moments that the real one lacks, so this one's may not be real."]}, "run_times": {"this_property": ["r²SCAN single point with band energies, 8 runs (18 atoms, 200 k-points, spin-polarised): from 2.3 min (bands at 344 k-points) to 3.6 min (bands at 461 k-points) on 16 vCPUs (AMD EPYC), summing to 24 min.", "BoltzTraP2, band interpolation and Boltzmann transport, 4 runs (18 atoms): from 3 s (14 bands, 54 irreducible k-points) to 8 s (17 bands, 923 irreducible k-points) on 4 vCPUs (AMD EPYC), summing to 20 s.", "Together these used 6.3 vCPU-hours."]}}